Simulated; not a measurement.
{"formula": "Ba3CeRu2O9", "space_group": "P6_3/mmc", "property": "band gap and magnetic moments under pressure", "method": {"name": "r²SCAN, from cells of slightly less and more volume with the shape and atoms relaxed, at 0 K", "program": "dft", "known_error": "In our tests of r²SCAN on nine mostly stiff crystals without moments, the gap's dE/d ln V was on average 1.0 eV from the measured one and its dE/dP 7 meV per GPa, though a soft crystal's error per GPa can be many times that, and those tests say nothing of a magnet's slopes."}, "notes": ["The remaining notes are on the crystal's structure and ground state.", "r²SCAN can choose the wrong magnetic order, or give one to a crystal that really has none."], "caution": "Some of these results are doubtful; see the notes after them.", "values": {"gap_slope_with_pressure_meV_per_GPa": -10.0, "gap_slope_with_log_volume_eV": 1.26, "least_direct_gap_slope_with_log_volume_eV": 1.05, "log_moment_slope_with_log_volume": 2.27, "hydrostatic_bulk_modulus_GPa": 126}, "structure": {"cell": {"a": 5.907, "c": 14.654}, "sites": [["Ba", "2b", 0, 0, 0.25], ["Ba", "4f", "1/3", "2/3", 0.1002], ["Ce", "2a", 0, 0, 0], ["Ru", "4f", "1/3", "2/3", 0.6658], ["O", "6h", 0.5096, 0.0192, 0.25], ["O", "12k", 0.1756, 0.3512, 0.5886]], "relaxed_in": "r²SCAN", "starting_structure": "a measured one from the Crystallography Open Database"}, "ground_state": {"method": "r²SCAN", "program": "dft", "energy_above_hull_meV_per_atom": 0, "band_gap_eV": 0.21, "magnetic_order": "antiferromagnetic", "kind_of_order_is_decided_in_this_method": false}, "notes_on_the_results": {"notes": ["With 1% less and more volume (steps of 0.01 in ln V), and the shape and atoms relaxed, in the same magnetic order, the pressure changes by +1.30 and −1.23 GPa, which is a bulk modulus of 126 GPa. Each 1% of volume changes a by 0.34% and c by 0.32%.", "The r²SCAN gap changes by −12 meV when squeezed and by +13 meV when stretched, so dE/d ln V is 1.26 eV and dE/dP is −10.0 meV per GPa.", "The least direct gap changes by −10 meV when squeezed and by +11 meV when stretched, so its dE/d ln V is 1.05 eV and its dE/dP is −8.3 meV per GPa.", "The integral of the spin density's size, which is 0.19 μB per atom, changes by −2.13% when squeezed and by +2.40% when stretched, so d ln m/d ln V is 2.27.", "Its elastic constants didn't settle whether the structure is mechanically stable, and these results are for it with its symmetry kept.", "The remaining notes are on the crystal's structure and ground state.", "The magnetic order is undecided, since the lowest states are too close to rank with confidence.", "A distortion to a lower symmetry shifts atoms by up to 0.05 Å, which is averaged out in the structure that is given.", "Without a U, the gap in r²SCAN of a compound with moments on an open d shell can be several times too narrow.", "The ground state leaves out spin–orbit coupling, which is strong on Ru, and can change or remove the moments, and with them the order and any gap."]}, "run_times": {"this_property": ["r²SCAN relaxation in a fixed cell, 6 runs (60 atoms, 48 k-points, spin-polarised): from 8.9 min (3 steps) to 27 min (10 steps) on 16 vCPUs (AMD EPYC), summing to 1.9 h.", "r²SCAN single point with band energies, 3 runs (60 atoms, 48 k-points, bands at 86 k-points, spin-polarised): 3.3 to 3.5 min each on 16 vCPUs (AMD EPYC), summing to 10 min.", "Together these used 33 vCPU-hours."]}}